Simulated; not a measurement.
{"formula": "GeO2", "space_group": "Pbcn", "property": "effective masses", "method": {"name": "r²SCAN without spin–orbit coupling or phonons, as the bare bands' conductivity masses, averaged over each edge's carriers at 300 K", "program": "The DFT code and BoltzTraP2 26.3.1", "known_error": "In our tests against HSE06 with spin–orbit coupling, r²SCAN's mean masses were 8% off for the electrons of 12 semiconductors and 13% off for the holes of nine, which were mostly too light."}, "notes": ["A carrier's mass is the harmonic mean over directions.", "The distance to the next band is the least at one k-point, among the states within 0.1 eV of the edge.", "The remaining notes are on the crystal's structure and ground state.", "The gap in r²SCAN is typically 20 to 30% too narrow, by our tests."], "values": {"electron_mass_mₑ": 0.25, "electron_masses_by_direction_mₑ": {"along c": 0.24, "along b": 0.25, "along a": 0.26}, "electron_density_of_states_mass_mₑ": 0.25, "effective_density_of_conduction_states_at_300_K_per_cm3": 3.1e+18, "conduction_bottom_at": "Γ", "distance_to_the_next_conduction_band_eV": 3.84, "hole_mass_mₑ": 2.3, "hole_masses_by_direction_mₑ": {"along a": 0.92, "along c": 7.4, "along b": 13}, "hole_density_of_states_mass_mₑ": 4.8, "effective_density_of_valence_states_at_300_K_per_cm3": 2.7e+20, "valence_top_at": "Γ", "distance_to_the_next_valence_band_eV": 0.02}, "structure": {"cell": {"a": 4.311, "b": 5.326, "c": 4.771}, "sites": [["Ge", "4c", 0, 0.1578, 0.25], ["O", "8d", 0.2319, 0.1133, 0.5793]], "relaxed_in": "r²SCAN", "starting_structure": "a calculated one from the Materials Project"}, "ground_state": {"method": "r²SCAN", "program": "dft", "energy_above_hull_meV_per_atom": 36, "magnetic_order": "none"}, "notes_on_the_results": {"notes": ["The remaining notes are on the crystal's structure and ground state.", "The crystal lies 36 meV per atom above another structure of this formula, one from the Materials Project in space group P4_2/mnm."]}, "run_times": {"this_property": ["r²SCAN single point with band energies, 2 runs (12 atoms, 96 k-points): 9 s (bands at 21 k-points) and 15 s (bands at 96 k-points) on 4 vCPUs.", "r²SCAN single point with band energies, 4 runs (12 atoms, 96 k-points): from 7 s (bands at 283 k-points) to 10 s (bands at 320 k-points) on 16 vCPUs, summing to 35 s.", "BoltzTraP2, band interpolation and Boltzmann transport (12 atoms, 5 bands, 630 irreducible k-points): 33 s on 4 vCPUs (Intel Xeon).", "Together these used 13 vCPU-minutes."]}}